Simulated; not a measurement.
{"formula": "SrCl2·2H2O", "space_group": "C2/c", "property": "large polarons", "method": {"name": "r²SCAN+rVV10, by Fröhlich's model and Feynman's solution of it, from the band masses, the Born charges and the vibrations at Γ, with the response to a field in r²SCAN", "program": "dft", "known_error": "In our tests on six simple semiconductors and halides, the electrons' coupling lay within 20% of the value that follows from measurements in five (listed by Devreese, arXiv:cond-mat/0004497) and was half of it in CuCl (whose measured phonon we took from memory), and holes, edges of d or f bands and compounds of Pb, Bi or Po weren't tested."}, "notes": ["Masses are in electron masses, at the polar phonons' energy from each band edge, and α is the Fröhlich coupling. The model leaves out short-range forces, which can trap a carrier whatever its α.", "The remaining notes are on the crystal's structure and ground state.", "The gap in r²SCAN+rVV10 is typically 20 to 30% too narrow, by our tests."], "structure": {"cell": {"a": 11.596, "b": 6.359, "c": 6.633, "beta": 106.23}, "sites": [["Sr", "4e", 0, 0.2391, 0.25], ["O", "8f", 0.1094, 0.0837, 0.9734], ["H", "8f", 0.1222, 0.1966, 0.8799], ["H", "8f", 0.1904, 0.0466, 0.057], ["Cl", "8f", 0.1477, 0.4068, 0.6564]], "relaxed_in": "r²SCAN+rVV10", "starting_structure": "a measured one, of the deuterated compound, from the Crystallography Open Database"}, "values": {"electron_frohlich_coupling": 2.75, "electron_polaron_binding_meV": 113, "electron_polaron_mass_m_e": 0.72, "hole_frohlich_coupling": 6.67, "hole_polaron_binding_meV": null, "hole_polaron_mass_m_e": null, "mean_longitudinal_polar_phonon_meV": 40}, "ground_state": {"method": "r²SCAN+rVV10", "program": "dft", "energy_above_hull_meV_per_atom": 0, "magnetic_order": "none"}, "notes_on_the_results": {"notes": ["ε∞ is 2.72 and ε₀ is 6.70, and 1/ε∞ − 1/ε₀, as a mean over directions, is 0.218. The longitudinal polar modes that screen most lie between 20 and 95 meV. One mean stands for them only roughly.", "Electrons, at Γ: the conductivity mass is 0.41, and α uses ⟨√m⟩² = 0.40. Summed over the polar modes, α is 2.75, and with a mean phonon of 40 meV the length √(ħ/2mω) is 15.5 Å. The polaron is bound by 113 meV, and its mass is 0.72.", "Holes, at Γ: the conductivity mass is 1.8, and α uses ⟨√m⟩² = 2.4. Summed over the polar modes, α is 6.67, and with a mean phonon of 39 meV the length √(ħ/2mω) is 6.4 Å. The polaron is bound by 296 meV, and its mass is 46. With the band's anisotropy, the coupling adds to the polaron's mass, to first order, as α = 10.19 would in a round band. By direction and band, the masses run from about 0.55 to 8.1 or more, so one mass stands for them only roughly. The polaron's binding and mass count as no value, since so strongly coupled a carrier may well trap itself and hop, which a large polaron's model doesn't describe.", "Each band within 0.12 eV of an edge is calculated out to 0.4 Å⁻¹ from it, and interpolated smoothly between the calculated directions. The conductivity mass is from the carriers' mean squared speed in those bands, by Boltzmann's weights. Their kT is set to two fifths of the phonons' energy, so that a parabolic band's current would be carried at that energy.", "For the coupling and the range of masses, a band is taken as a parabola in each direction, which understates α and the polaron's mass where it flattens further out. Where it doesn't reach the phonons' energy, the parabola is fitted where it comes nearest to that, and is rough. In the coupling, a split-off band counts by its Boltzmann factor at 300 K, or is left out if it's over 0.04 eV away and flat in some direction. A polaron's mass is the conductivity mass times the factor that Feynman's whole solution gives for the ellipsoid that best fits its band."]}, "run_times": {"this_property": ["r²SCAN+rVV10 finite-difference Γ-point phonons with their ground state (18 atoms, 48 k-points): 64 s on 16 vCPUs (AMD EPYC).", "r²SCAN DFPT permittivity and Born charges with their ground state (18 atoms, 48 k-points, further k-points of its own for the field's response): 13 s on 16 vCPUs (AMD EPYC).", "r²SCAN+rVV10 single point with band energies (18 atoms, 48 k-points, bands at 105 k-points): 11 s on 16 vCPUs (AMD EPYC).", "Together these used 23 vCPU-minutes."]}}